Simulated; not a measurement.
{"formula": "TaFeRuPt", "space_group": "Pmmm", "property": "plasma frequency and Fermi velocity", "method": {"name": "r²SCAN", "program": "The DFT code and BoltzTraP2 26.3.1", "known_error": "In our tests on 28 metals, its plasma frequencies missed the measured ones by 13% in the median and were mostly too high, most of all in the magnets Fe and FeSn, at 1.7 and 2.6 times the measured."}, "notes": ["BoltzTraP2 interpolated the bands from 546 irreducible k-points. The sums over the Fermi surface are at 300 K, without spin–orbit coupling. The plasma frequency is Drude's, unscreened. All electrons are taken to have one mean free path λ, which isn't calculated. Correlations that make electrons heavier are left out.", "These are the figures of the magnetic order that is given, and can change much with that order.", "The remaining notes are on the crystal's structure and ground state.", "r²SCAN puts the magnetic metals Cr, Fe and Co too low in energy beside many of their compounds, so one that has been made can seem unstable, most of all where that element is among its competing phases.", "r²SCAN can give a metal moments that are too large, or that the real one lacks, and can choose the wrong order."], "structure": {"cell": {"a": 3.713, "b": 3.845, "c": 4.071}, "sites": [["Ta", "1a", 0, 0, 0], ["Fe", "1g", 0, 0.5, 0.5], ["Ru", "1f", 0.5, 0.5, 0], ["Pt", "1d", 0.5, 0, 0.5]], "relaxed_in": "r²SCAN", "starting_structure": "a calculated one from the Alexandria database"}, "values": {"plasma_frequency_eV": 4.7, "rms_fermi_velocity_1e5_m_per_s": 5.28, "resistivity_times_mean_free_path_1e-16_ohm_m2": 13.0, "lowest_plasma_frequency_eV": 4.49, "highest_plasma_frequency_eV": 4.82, "resistivity_times_mean_free_path_along_best_axis_1e-16_ohm_m2": 12.7, "resistivity_times_mean_free_path_along_worst_axis_1e-16_ohm_m2": 13.7, "spin_polarisation_of_current_percent": -46}, "ground_state": {"method": "r²SCAN", "program": "dft", "energy_above_hull_meV_per_atom": 40, "magnetic_order": "ferromagnetic"}, "notes_on_the_results": {"notes": ["The plasma frequency is 4.82 eV along a, 4.80 along c and 4.49 along b, with a root mean square of 4.70.", "The resistivity times λ is 12.7 × 10⁻¹⁶ Ω m² along a, 12.8 along c and 13.7 along b, with a harmonic mean of 13.0.", "The mean plasma frequency is 2.44 eV for the majority spin and 4.02 eV for the minority spin, which add in squares. In these sums the two spins have 0.10 and 0.34 states per eV and atom, with root-mean-square velocities of 5.71 and 5.14 × 10⁵ m/s. With one relaxation time, the current's spin polarisation is 46%, in favour of the minority spin."]}, "run_times": {"this_property": ["r²SCAN single point with band energies, 3 runs (4 atoms, 3,744 k-points, spin-polarised): from 13 s (bands at 220 k-points) to 21 s (bands at 320 k-points) on 16 vCPUs (AMD EPYC), summing to 48 s.", "BoltzTraP2, band interpolation and Boltzmann transport, 2 runs (4 atoms, 11 bands): 13 s (220 irreducible k-points) and 15 s (546 irreducible k-points) on 4 vCPUs (AMD EPYC).", "Together these used 15 vCPU-minutes."]}}